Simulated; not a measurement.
{"formula": "TaRu2Au", "space_group": "P4/mmm", "property": "orbital make-up of the electronic states", "method": {"name": "r²SCAN, with Löwdin's projections of the states", "program": "our DFT code", "known_error": "In our tests on 61 crystals, our DFT code and VASP agreed within 0.05 eV on a centre and 1 point on a share nine times in ten, but another choice of orbitals often changes a share by 10 to 60% of itself, and typically moves a centre by 0.1 eV, or by 0.3 for an early metal's d and 0.7 for a metal's p."}, "notes": ["Our DFT code projects the states on free atoms' orbitals, made orthogonal by Löwdin's method, and our own script averages over energy, so counts and shares are approximate.", "A shell's centre is the mean energy of the middle 80% of its filled states, over all its element's atoms, and its marks are the means around their 10% and 90% points. Its count includes its share of the bonds, so a formally empty shell has one too.", "Energies are from the Fermi level, and states are counted down to −12 eV, or −17 for Ta 5d. A shell may have gaps between its marks, so its centre is a mean and needn't be a level. Weight in a distant band can pull a mark far out, and the centre too.", "Densities of states are of both spins, and are converged to about 5%, except beside narrow peaks and in dips. Those at the Fermi level are averaged over about 0.1 eV, so beside a steep edge they take in its tail.", "The rest of the states lies in shells that aren't named, such as most elements' outer s, or in no orbital, as between the atoms. Most metals' empty p shells aren't projected on, so their neighbours' counts and shares take in part of that weight.", "These states are calculated without spin–orbit coupling, which would split Au 5d and Ta 5d."], "structure": {"cell": {"a": 4.02, "c": 3.746}, "sites": [["Ta", "1a", 0, 0, 0], ["Ru", "2e", 0, 0.5, 0.5], ["Au", "1c", 0.5, 0.5, 0]], "relaxed_in": "r²SCAN", "starting_structure": "a calculated one from the Alexandria database"}, "values": {"filled_shells": {"Ta 5d": {"electrons_per_atom": 3.8, "centre_eV": -3.24, "lower_mark_eV": -6.5, "upper_mark_eV": -1.1}, "Ru 4d": {"electrons_per_atom": 7.3, "centre_eV": -2.59, "lower_mark_eV": -5.7, "upper_mark_eV": -0.7}, "Au 5d": {"electrons_per_atom": 9.4, "centre_eV": -5.94, "lower_mark_eV": -6.9, "upper_mark_eV": -3.1}}, "states_at_the_fermi_level_per_eV_per_atom": 0.51, "mean_states_per_eV_per_atom_in_ranges_from_the_fermi_level": {"−1.5 to 0 eV": 0.85, "−0.3 to 0 eV": 0.5, "0 to 0.3 eV": 0.61, "0 to 1.5 eV": 0.55}, "shares_at_the_fermi_level_percent": {"Ru 4d": 77, "Ta 5d": 9, "Au 5d": 7, "the rest": 8}, "states_at_the_fermi_level_per_eV_per_atom_of_its_element": {"Ta 5d": 0.18, "Ru 4d": 0.78, "Au 5d": 0.13}}, "ground_state": {"method": "r²SCAN", "program": "our DFT code", "energy_above_hull_meV_per_atom": 78, "magnetic_order": "none"}, "notes_on_the_results": {"notes": ["Within 1.5 eV of the Fermi level the density of states, per eV and atom and averaged over about 0.1 eV, is highest (1.25) at the lower end of that range. Within 1.5 eV of the Fermi level it is lowest (0.18) at +0.85 eV."]}, "run_times": {"this_property": ["Our DFT code, r²SCAN single point with density of states (4 atoms, 810 k-points, 4,608-point k-mesh for the density of states): 22 s on 4 vCPUs (AMD EPYC)."]}}